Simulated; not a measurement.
{"formula": "Sn2O(CN2)", "space_group": "Pccn", "property": "electric field gradients and quadrupole couplings", "method": {"name": "r²SCAN", "program": "dft", "known_error": "In our tests on 74 crystals, 83 quadrupole couplings of various elements lay typically 10% from the measured ones, and within 25% four times in five, though small ones can be far off."}, "notes": ["The gradients are for atoms at rest. Vzz is the tensor's principal value of largest size. A coupling is the size of eQVzz/h, for the isotope's tabulated quadrupole moment Q (Stone, IAEA, INDC(NDS)-0833, 2021).", "Spin–orbit coupling is left out, which can move the gradients at and beside Sn. In our tests it moved some heavy elements' by next to nothing, and Bi's in Bi₂Se₃ by over half.", "The remaining notes are on the crystal's structure and ground state.", "The gap in r²SCAN is typically 20 to 30% too narrow, by our tests."], "caution": "Some of these results are doubtful; see the notes after them.", "values": {"sites": {"Sn": {"Vzz_1e21_V_per_m2": -25.1, "asymmetry": 0.24}, "C": {"Vzz_1e21_V_per_m2": -3.74, "asymmetry": 0.25}, "O": {"Vzz_1e21_V_per_m2": 2.03, "asymmetry": 0.93, "isotope": "17O", "quadrupole_coupling_size_MHz": 1.25, "highest_NQR_line_MHz": 0.336}, "N": {"Vzz_1e21_V_per_m2": -2.8, "asymmetry": 0.39, "Vzz_axis": "at 89° to its shortest bond (to C)", "isotope": "14N", "quadrupole_coupling_size_MHz": 1.38, "highest_NQR_line_MHz": 1.17}}}, "structure": {"cell": {"a": 5.458, "b": 13.504, "c": 5.562}, "sites": [["Sn", "8e", 0.0475, 0.1505, 0.4652], ["C", "4a", 0, 0, 0], ["O", "4c", 0.25, 0.25, 0.2506], ["N", "8e", 0.123, 0.0665, 0.0877]], "relaxed_in": "r²SCAN", "starting_structure": "a calculated one from the Materials Cloud three-dimensional crystals database, as copied in the data set Massive Atomic Diversity"}, "ground_state": {"method": "r²SCAN", "program": "dft", "energy_above_hull_meV_per_atom": 78, "magnetic_order": "none"}, "notes_on_the_results": {"notes": ["By Löwdin's projections, N's p orbital along the axis of Vzz holds 1.47 electrons, and the two across it 1.34 each on average. These counts move charge from anions to cations, so they compare only between sites with like neighbours, and to about 0.03 electron. In our tests an imbalance of under 0.2 electron followed the gradient poorly.", "Where the asymmetry is near 1, Vzz's sign and axis say little."]}, "run_times": {"this_property": ["r²SCAN single point with electric field gradients (24 atoms, 100 k-points): 7 s on 16 vCPUs (AMD EPYC).", "r²SCAN single point (24 atoms, 100 k-points): 10 s on 16 vCPUs (AMD EPYC).", "Together these used 4.5 vCPU-minutes."]}}